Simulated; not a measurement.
{"formula": "OsGa2", "space_group": "Fddd", "property": "relaxed structure and formation energy", "method": {"name": "r²SCAN", "program": "our DFT code", "known_error": "On alloys and other crystals with few anions or none in our tests, it missed measured formation enthalpies by 0.05 eV per atom and volumes by 1.5% on average. Its competing phases and elements may have used one too. Put on one zero, their energies agreed within 0.13 meV per atom in nine of ten, but about one magnetic run in fifty ended in another state."}, "notes": ["A learned potential took the relaxation's first steps, and DFT finished it. No distortion of lower symmetry was looked for, except any that an order of spins or orbitals brings, so the crystal may be unstable against one.", "The values with spin–orbit coupling rest on a further run, with no atom moved. All the others leave it out. In our tests on six compounds, our DFT code and VASP differed by 0.01 eV per atom on average in the coupling's effect on the formation energy.", "The hull is built from a list of measured and predicted phases of these elements, in the same method. Most of those were relaxed by a learned potential and then loosely by DFT, which in a few left the potential's cell as it was.", "In our tests the cohesive energies of 22 transition metals missed by 0.4 eV per atom on average, and a compound carries its elements' errors in proportion.", "The formation energy is relative to hcp Os and α-Ga.", "In an intermetallic compound, boride, carbide or silicide of a transition metal, the gap in r²SCAN can be too wide as well as too narrow."], "caution": "Some of these results are doubtful; see the notes after them.", "values": {"formation_energy_eV_per_atom": -0.202, "energy_above_hull_meV_per_atom": 60, "cohesive_energy_eV_per_atom": 4.8, "band_gap_eV": 0.91, "gap_is_direct": false, "least_direct_gap_eV": 1.06, "density_g_per_cm3": 12.92, "volume_Å3_per_atom": 14.13, "magnetic_order": "none", "formation_energy_with_spin_orbit_eV_per_atom": -0.177, "band_gap_with_spin_orbit_eV": 0.85, "least_direct_gap_with_spin_orbit_eV": 0.9, "dimensions_of_bonding": 3, "is_polar": false, "nearest_neighbours_Å": {"Os–Ga": 2.57}, "neighbours": {"Os": "10 Ga (4 at 2.57, 4 at 2.73 and 2 at 2.75 Å)", "Ga": "5 Os (2 at 2.57, 2 at 2.73 and 1 at 2.75 Å) and 5 Ga (2 at 2.57, 2 at 2.73 and 1 at 2.76 Å)"}, "shortest_distances_of_other_pairs_Å": {"Os–Os": 3.22}, "lowest_mixture_of_other_formulas": [{"formula": "OsGa3", "space_group": "P4_2/mnm", "share_of_atoms": 0.889, "formation_energy_eV_per_atom": -0.295, "structure_is_from": "the Materials Project"}, {"formula": "Os", "share_of_atoms": 0.111}], "energy_above_that_mixture_meV_per_atom": 60}, "structure": {"origin_choice": 2, "cell": {"a": 4.718, "b": 8.256, "c": 8.706}, "sites": [["Os", "8a", 0.125, 0.125, 0.125], ["Ga", "16f", 0.125, 0.4577, 0.125]], "relaxed_in": "r²SCAN", "before_relaxation": {"source": "a calculated one from the Materials Project", "space_group": "Fddd", "origin_choice": 2, "cell": {"a": 4.785, "b": 8.345, "c": 8.792}, "sites": [["Os", "8a", 0.125, 0.125, 0.125], ["Ga", "16f", 0.125, 0.4568, 0.125]]}}, "notes_on_the_results": {"notes": ["Learned potentials relaxed some other structures of this formula and put them higher, and DFT didn't calculate them, so one may still be lower. The nearest is in space group I4/mmm, and is estimated to lie about 25 meV per atom higher.", "The relaxed crystal is itself among the listed phases, one from the Materials Project, and the Materials Project or the COD lists a sample in its space group.", "No moments survive from a start with parallel spins.", "The band gap is indirect, from Γ to a point near k = (0.6, 0.05, 0). The least direct gap lies at the zone-boundary point k = (0.5, 0.5, 0.5). Here k is in the reciprocal axes of the conventional cell."]}, "run_times": {"relaxation_and_ground_state": ["Our DFT code, r²SCAN single point, 3 runs (6 atoms): from 7 s (5×5×5 k-mesh, spin-polarised) to 10 s (8×8×8 k-mesh) on 4 vCPUs (AMD EPYC), summing to 24 s.", "Our DFT code, r²SCAN relaxation (6 atoms, 6×6×6 k-mesh, 5 steps): 11 s on 4 vCPUs (AMD EPYC).", "Our DFT code, r²SCAN single point with band energies, 2 runs (6 atoms, 256 k-points): 8 s (bands at 49 k-points) and 15 s (bands at 258 k-points) on 4 vCPUs (AMD EPYC).", "Our DFT code, r²SCAN+SOC single point with band energies (6 atoms, 162 k-points, bands at 10 k-points): 14 s on 4 vCPUs (AMD EPYC).", "Together these used 4.8 vCPU-minutes."]}}